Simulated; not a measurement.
{"material": "GaN with Sc on 41.7% of the cation sites, with the dopants confined to every second basal plane, stress-free", "series": ["GaN with 20 Sc on cation sites, in a cell of 48 formula units, stress-free: the dopants' arrangement changes", "GaN with n Sc on cation sites, in a cell of 48 formula units, with the dopants confined to every second basal plane, stress-free: the number n changes"], "method": "Plane-wave PAW DFT in our DFT code, with static nuclei, in a neutral periodic cell of 48 formula units, Ga28Sc20N48. Structures were searched with the learned potential PET-MAD, which also proposed the steps, and relaxed on r²SCAN+rVV10's forces at the k-point (¼, ¼, ¼). Values in r²SCAN, PBEsol and LDA are each relaxed again in that functional, on its own lattice, and HSE06's are single points on the r²SCAN+rVV10 structures. Energies, gaps and charges are taken on four k-points that include Γ, after a search for lower electronic states, which also tries spin in the main method, and in the others if the gap is narrow. A gap is between the last filled and the first empty level there, a defect's included. The smooth cutoff is centred at 570 eV, or 510 eV in HSE06. The cell's size and c/a are free, and it keeps its hexagonal or cubic shape. Coordinations are Hoppe's effective ones, with their weighted bond lengths. The layered structure is the wurtzite's own cell, relaxed with each column's mean buckling held at zero, so it needn't be a minimum. Rock salt and zinc blende have a quasi-random arrangement of their own. Two cells' levels are lined up by the mean electrostatic potential at their N atoms. There is no vibrational, surface or interface energy.", "known_errors": ["The checks against measurements give mean differences, for r²SCAN+rVV10 unless another method is named. Our marks were set beforehand. A value's is in brackets, and changes between compositions or stresses have to be within 50% of their size, with 80% going the right way.", "The lattice constant a, against AlScN and GaScN films: 0.8% off on 13 values (mark 1%); the changes are 31% off; 9 of 9 go the right way. This met our marks.", "The ratio c/a, against AlScN, AlBN, GaScN and ZnMgO films: 0.9% off on 20 values (mark 1.5%); the changes are 33% off; 12 of 12 go the right way. This met our marks.", "The HSE06 gap, against AlScN, AlBN, AlYN and ZnMgO films: 12% off on 13 values (mark 10%); the changes are 39% off; 7 of 8 go the right way. This missed our marks.", "The dopant's share past which rock salt is lower than wurtzite, against where it first appears in films: 33% off on 4 values (mark 25%). This missed our marks. It's 49% against 35 to 40% in AlScN, 37% against 58% in ZnMgO, and 19% against 30% in AlCrN.", "Other dopants weren't checked, nor the effects of vacancies or strain.", "VASP's r²SCAN+rVV10 differs by 1% on 7 energies (of 339 meV per formula unit on average).", "In undoped crystals, on 33 energies (of 350 meV per formula unit on average), the differences from the RPA are 3% for r²SCAN+rVV10, 5% for r²SCAN, 9% for PBEsol, 6% for LDA and 4% for HSE06.", "A doped cell's stress-free phases are searched twice, the second time harder. So a lower form may remain.", "Another quasi-random arrangement of the dopants changed 36 energies between phases by 5% on average, and 27 meV per formula unit at most."], "energy_over_the_wurtzite_phase_meV_per_formula_unit": {"layered hexagonal (held flat)": {"r²SCAN+rVV10": 152.5, "r²SCAN": 166.5, "PBEsol": 137.4, "LDA": 133.3, "HSE06": 160.3, "methods_agree_on_the_sign": "yes"}, "rock salt": {"r²SCAN+rVV10": 192.6, "r²SCAN": 250.6, "PBEsol": 179.4, "LDA": 160.5, "HSE06": 257.0, "methods_agree_on_the_sign": "yes"}, "zinc blende": {"r²SCAN+rVV10": 30.1, "r²SCAN": 30.5, "PBEsol": 30.4, "LDA": 28.8, "HSE06": 37.3, "methods_agree_on_the_sign": "yes"}}, "lowest_of_these": {"r²SCAN+rVV10": "wurtzite", "r²SCAN": "wurtzite", "PBEsol": "wurtzite", "LDA": "wurtzite", "HSE06": "wurtzite"}, "changes": {"from": "GaN with Sc on 41.7% of the cation sites, stress-free", "the wurtzite phase's own energy, in meV per formula unit": {"r²SCAN+rVV10": 42.9, "r²SCAN": 41.4, "PBEsol": 37.9, "LDA": 40.9, "HSE06": 39.6, "methods_agree_on_the_sign": "yes"}, "the layered hexagonal (held flat) phase's energy over the wurtzite phase's, in meV per formula unit": {"r²SCAN+rVV10": 17.3, "r²SCAN": 18.9, "PBEsol": 18.4, "LDA": 19.0, "HSE06": 14.8, "methods_agree_on_the_sign": "yes"}, "the rock salt phase's energy over the wurtzite phase's, in meV per formula unit": {"r²SCAN+rVV10": -42.9, "r²SCAN": -41.4, "PBEsol": -37.9, "LDA": -40.9, "HSE06": -39.6, "methods_agree_on_the_sign": "yes"}, "the zinc blende phase's energy over the wurtzite phase's, in meV per formula unit": {"r²SCAN+rVV10": -42.9, "r²SCAN": -41.4, "PBEsol": -37.9, "LDA": -40.9, "HSE06": -39.6, "methods_agree_on_the_sign": "yes"}, "the wurtzite phase's gap, in eV": {"r²SCAN+rVV10": -0.32, "r²SCAN": -0.33, "PBEsol": -0.34, "LDA": -0.34, "HSE06": -0.27, "methods_agree_on_the_sign": "yes"}, "the wurtzite phase's last filled and first empty levels, in eV": {"HSE06": [-0.21, -0.48]}}, "phases": {"wurtzite": {"search": "PET-MAD relaxed 51 starts, of which 51 kept this phase, and r²SCAN+rVV10 refined 2.", "r²SCAN+rVV10": {"a_A": 3.326, "c_A": 5.235, "c_over_a": 1.574, "mean_u": 0.3863, "least_and_most_buckling_of_a_column_A": [0.48, 0.68], "volume_per_cation_site_A3": 25.08, "by_element": {"Sc": {"coordination": 4.0, "bond_A": 2.058, "bader_charge_e": 1.88}, "Ga": {"coordination": 4.0, "bond_A": 1.978, "bader_charge_e": 1.63}, "N": {"coordination": 3.9, "bond_A": 2.007, "bader_charge_e": -1.73}}}, "r²SCAN": {"a_A": 3.332, "c_A": 5.252}, "PBEsol": {"a_A": 3.324, "c_A": 5.233}, "LDA": {"a_A": 3.294, "c_A": 5.186}, "gap_eV": {"r²SCAN+rVV10": 2.7, "r²SCAN": 2.71, "PBEsol": 2.24, "LDA": 2.42, "HSE06": 3.55}}, "layered hexagonal (held flat)": {"r²SCAN+rVV10": {"a_A": 3.505, "c_A": 4.48, "c_over_a": 1.278, "mean_u": 0.5, "least_and_most_buckling_of_a_column_A": [0.0, 0.0], "volume_per_cation_site_A3": 23.83, "by_element": {"Sc": {"coordination": 4.6, "bond_A": 2.096, "bader_charge_e": 1.91}, "Ga": {"coordination": 4.5, "bond_A": 2.061, "bader_charge_e": 1.64}, "N": {"coordination": 4.5, "bond_A": 2.074, "bader_charge_e": -1.75}}}, "r²SCAN": {"a_A": 3.51, "c_A": 4.495}, "PBEsol": {"a_A": 3.503, "c_A": 4.477}, "LDA": {"a_A": 3.472, "c_A": 4.433}, "gap_eV": {"r²SCAN+rVV10": 1.06, "r²SCAN": 1.03, "PBEsol": 0.64, "LDA": 0.83, "HSE06": 1.84}, "last_filled_and_first_empty_levels'_shifts_from_the_wurtzite_phase_eV": {"HSE06": [1.08, -0.63]}}, "rock salt": {"search": "PET-MAD relaxed 51 starts, of which 51 kept this phase, and r²SCAN+rVV10 refined 2.", "r²SCAN+rVV10": {"a_A": 4.34, "volume_per_cation_site_A3": 20.43, "by_element": {"Ga": {"coordination": 5.9, "bond_A": 2.143, "bader_charge_e": 1.69}, "Sc": {"coordination": 6.0, "bond_A": 2.199, "bader_charge_e": 1.92}, "N": {"coordination": 5.9, "bond_A": 2.164, "bader_charge_e": -1.78}}}, "r²SCAN": {"a_A": 4.349}, "PBEsol": {"a_A": 4.337}, "LDA": {"a_A": 4.299}, "gap_eV": {"r²SCAN+rVV10": 1.96, "r²SCAN": 1.98, "PBEsol": 1.53, "LDA": 1.48, "HSE06": 2.73}, "last_filled_and_first_empty_levels'_shifts_from_the_wurtzite_phase_eV": {"HSE06": [0.93, 0.12]}}, "zinc blende": {"search": "PET-MAD relaxed 51 starts, of which 51 kept this phase, and r²SCAN+rVV10 refined 2.", "r²SCAN+rVV10": {"a_A": 4.646, "volume_per_cation_site_A3": 25.07, "by_element": {"Ga": {"coordination": 4.0, "bond_A": 1.967, "bader_charge_e": 1.61}, "Sc": {"coordination": 4.0, "bond_A": 2.078, "bader_charge_e": 1.88}, "N": {"coordination": 3.9, "bond_A": 2.005, "bader_charge_e": -1.72}}}, "r²SCAN": {"a_A": 4.656}, "PBEsol": {"a_A": 4.644}, "LDA": {"a_A": 4.601}, "gap_eV": {"r²SCAN+rVV10": 3.04, "r²SCAN": 3.05, "PBEsol": 2.59, "LDA": 2.74, "HSE06": 3.88}, "last_filled_and_first_empty_levels'_shifts_from_the_wurtzite_phase_eV": {"HSE06": [0.01, 0.34]}}}, "r²SCAN+rVV10_structure_of_the_wurtzite_phase": {"cell_A": [[9.979, 0.0, 0.0], [0.0, 11.523, 0.0], [0.0, 0.0, 10.47]], "fractional_positions": {"Sc": "0.9973 0.0002 0.9994; 0.1665 0.2498 0.9959; 0.9978 0.9995 0.4946; 0.9979 0.5007 0.9990; 0.1659 0.7504 0.9970; 0.9975 0.5000 0.4946; 0.1641 0.7502 0.4981; 0.3352 0.0012 0.9960; 0.5031 0.2518 0.9999; 0.3331 0.0038 0.4984; 0.5022 0.2479 0.4936; 0.3352 0.4995 0.9958; 0.5015 0.7471 0.0000; 0.3341 0.4961 0.4986; 0.5035 0.7528 0.4938; 0.6672 0.9989 0.9955; 0.8311 0.2518 0.9961; 0.8357 0.2481 0.4980; 0.8318 0.7474 0.9952; 0.6690 0.5027 0.4966", "Ga": "0.0026 0.1681 0.2551; 0.1666 0.4141 0.2549; 0.1663 0.2509 0.5022; 0.0000 0.1666 0.7499; 0.1656 0.4167 0.7501; 0.9964 0.6690 0.2553; 0.1669 0.9169 0.2529; 0.9989 0.6663 0.7492; 0.1660 0.9176 0.7526; 0.3304 0.1685 0.2550; 0.5013 0.4170 0.2505; 0.3344 0.1684 0.7498; 0.5037 0.4175 0.7542; 0.3325 0.6658 0.2539; 0.5021 0.9192 0.2550; 0.3341 0.6668 0.7516; 0.5004 0.9155 0.7499; 0.6687 0.1620 0.2552; 0.8325 0.4161 0.2499; 0.6678 0.9966 0.5024; 0.6663 0.1664 0.7490; 0.8306 0.4184 0.7543; 0.6669 0.5008 0.0010; 0.6700 0.6682 0.2524; 0.8296 0.9145 0.2569; 0.8307 0.7519 0.5019; 0.6660 0.6640 0.7516; 0.8330 0.9159 0.7474", "N": "0.9977 0.9998 0.2049; 0.1665 0.2501 0.1967; 0.0098 0.1705 0.4406; 0.1654 0.4089 0.4406; 0.9999 0.0000 0.6970; 0.1667 0.2502 0.6925; 0.9986 0.1672 0.9349; 0.1652 0.4167 0.9353; 0.0007 0.5010 0.2032; 0.1657 0.7496 0.2016; 0.9889 0.6726 0.4408; 0.1675 0.9170 0.4380; 0.9985 0.4994 0.6979; 0.1667 0.7505 0.7008; 0.9994 0.6663 0.9340; 0.1657 0.9188 0.9382; 0.3339 0.0013 0.2011; 0.5017 0.2482 0.2040; 0.3245 0.1734 0.4405; 0.5037 0.4167 0.4350; 0.3335 0.0005 0.7009; 0.5009 0.2515 0.6969; 0.3358 0.1696 0.9349; 0.5101 0.4208 0.9401; 0.3327 0.4990 0.2000; 0.5001 0.7508 0.2043; 0.3330 0.6650 0.4395; 0.5068 0.9241 0.4405; 0.3347 0.4992 0.7019; 0.5008 0.7491 0.6974; 0.3336 0.6670 0.9373; 0.5012 0.9138 0.9351; 0.6677 0.9985 0.1968; 0.8337 0.2484 0.2004; 0.6709 0.1542 0.4407; 0.8314 0.4146 0.4342; 0.6665 0.9995 0.6920; 0.8334 0.2514 0.7006; 0.6662 0.1657 0.9339; 0.8245 0.4220 0.9401; 0.6671 0.5013 0.1919; 0.8335 0.7513 0.1960; 0.6759 0.6717 0.4371; 0.8236 0.9116 0.4434; 0.6669 0.4998 0.6963; 0.8319 0.7491 0.6921; 0.6661 0.6574 0.9369; 0.8328 0.9144 0.9320"}}, "run_times": ["one phase's search with PET-MAD, and its r²SCAN+rVV10 relaxations in our DFT code, 2 runs (96 atoms): 112 to 147 s each on 8 vCPUs (AMD EPYC, Intel Xeon).", "one phase's search with PET-MAD, and its r²SCAN+rVV10 relaxations in our DFT code, 4 runs (96 atoms): 123 to 211 s each on 4 vCPUs (AMD EPYC).", "one route's r²SCAN+rVV10 relaxations and elastic bands in our DFT code, with starts and steps from PET-MAD (96 atoms): 1,495 s on 8 vCPUs (Intel Xeon).", "r²SCAN+rVV10 single points in our DFT code, with a search for lower electronic states and Bader charges (96 atoms): 1,512 s on 8 vCPUs (Intel Xeon).", "the phases, bands and saddle relaxed again in r²SCAN, in our DFT code, with steps from PET-MAD (96 atoms): 1,773 s on 8 vCPUs (Intel Xeon).", "r²SCAN single points in our DFT code, with a search for lower electronic states (96 atoms): 1,504 s on 8 vCPUs (Intel Xeon).", "the phases, bands and saddle relaxed again in PBEsol, in our DFT code, with steps from PET-MAD (96 atoms): 502 s on 8 vCPUs (Intel Xeon).", "PBEsol single points in our DFT code, with a search for lower electronic states (96 atoms): 670 s on 8 vCPUs (Intel Xeon).", "the phases, bands and saddle relaxed again in LDA, in our DFT code, with steps from PET-MAD (96 atoms): 732 s on 8 vCPUs (Intel Xeon).", "LDA single points in our DFT code, with a search for lower electronic states (96 atoms): 155 s on 8 vCPUs (Intel Xeon).", "HSE06 single points in our DFT code, with a search for lower electronic states (96 atoms): 3,369 s on 16 vCPUs (AMD EPYC)."]}